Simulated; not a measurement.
{"formula": "ZnIn2SeS3", "space_group": "P1", "property": "piezoelectric response", "method": {"name": "r²SCAN+rVV10, from the Berry phases and stresses of strained cells, the Born charges and the vibrations at Γ, at 0 K, with the response to a field in r²SCAN", "program": "dft", "known_error": "In our tests of r²SCAN on three crystals like wurtzite, d₃₃ was 2 to 20% from the measured one, and a soft crystal's coefficients, or those whose electrons' and atoms' parts largely cancel, can be much further off."}, "notes": ["The coefficients are the independent ones of one domain, in Voigt's notation, with x along a and y in the plane of a and b. e is for a held strain, and d for a free crystal. Both change sign in the inverted crystal.", "The remaining notes are on the crystal's structure and ground state.", "The gap in r²SCAN+rVV10 is typically 20 to 30% too narrow, by our tests."], "values": {"largest_longitudinal_e_C_per_m2": 0.37, "largest_longitudinal_d_pC_per_N": 5.6, "largest_shear_d_pC_per_N": 10.4, "size_of_hydrostatic_d_pC_per_N": 0.2, "largest_longitudinal_g_mV_m_per_N": 67.8, "largest_thickness_coupling_k2_percent": 1.9, "largest_shear_thickness_coupling_k2_percent": 3.3, "largest_clamped_film_e31f_C_per_m2": 0.33, "largest_harvesting_figure_GPa": 1.2, "e_C_per_m2": {"e11": -0.02, "e12": -0.02, "e13": -0.02, "e14": 0.22, "e15": -0.05, "e16": 0.0, "e21": -0.02, "e22": -0.02, "e23": -0.02, "e24": 0.09, "e25": 0.23, "e26": -0.01, "e31": -0.02, "e32": 0.06, "e33": 0.02, "e34": -0.02, "e35": -0.02, "e36": 0.32}, "d_pC_per_N": {"d11": -1.1, "d12": 0.7, "d13": 0.2, "d14": 7.5, "d15": -1.8, "d16": 0.0, "d21": 0.0, "d22": -0.4, "d23": 0.5, "d24": 3.1, "d25": 7.9, "d26": -0.3, "d31": -2.5, "d32": 2.1, "d33": 0.3, "d34": -0.4, "d35": -1.0, "d36": 9.3}}, "structure": {"cell": {"a": 5.517, "b": 5.527, "c": 6.79, "alpha": 113.39, "beta": 113.33, "gamma": 90.5}, "sites": [["Zn", "1a", 0, 0, 0], ["In", "1a", 0.5049, 0.492, 0.9967], ["In", "1a", 0.7464, 0.2371, 0.4915], ["Se", "1a", 0.1351, 0.6498, 0.7246], ["S", "1a", 0.3532, 0.3751, 0.2514], ["S", "1a", 0.6205, 0.0905, 0.744], ["S", "1a", 0.9047, 0.8644, 0.2512]], "relaxed_in": "r²SCAN+rVV10", "starting_structure": "a calculated one from the Open Quantum Materials Database"}, "ground_state": {"method": "r²SCAN+rVV10", "program": "dft", "energy_above_hull_meV_per_atom": 25, "magnetic_order": "none"}, "notes_on_the_results": {"notes": ["Elastic constants, with the atoms free and no field: C₁₁ = 55.3, C₁₂ = 36.1, C₁₃ = 32.0, C₂₂ = 56.2, C₂₃ = 32.0, C₃₃ = 58.9, C₄₄ = 29.7, C₅₅ = 29.5 and C₆₆ = 34.4 GPa, among others.", "The longitudinal e is largest in size along (x, y, z) = (−0.51, −0.63, 0.59), at +0.37 C/m². Of that, −0.58 comes from the electrons with the atoms held, and +0.95 from the atoms' shifts, to which the vibration at 286 cm⁻¹ (77% S and 17% In, by kinetic energy) gives +0.56.", "A plate's most nearly longitudinal thickness vibration has a coupling k² of up to 1.9%, with the plate's normal along (x, y, z) = (−0.48, −0.65, 0.59). Along it, the static permittivity with the cell held is 9.1, and the stiffness against stretching is 88 GPa. A shear thickness vibration's k² is up to 3.3%, with the normal along (x, y, z) = (0.12, −0.69, 0.72). Its motion is along (x, y, z) = (0.99, 0.04, −0.13), with an e of 0.29 C/m² in size and a stiffness at zero field of 30.2 GPa. The static permittivity along that normal is 9.4.", "In a film that its substrate holds in the plane, the transverse coefficient e₃₁,f, which is the charge on its faces for a stretch in the plane, is up to 0.33 C/m² in size, with the film's normal along (x, y, z) = (0.02, 0.00, 1.00). With that normal, e₃₁,f is +0.33 C/m² for a stretch along (x, y, z) = (0.66, 0.75, −0.01), against −0.31 for one across that. Of the +0.33, −0.55 comes from the electrons with the atoms held, and +0.88 from the atoms' shifts. The harvesting figure e₃₁,f²/ε is up to 1.2 GPa, with the normal along (x, y, z) = (0.02, 0.00, 1.00), where the film's relative permittivity is 9.8.", "In size, the largest longitudinal d is 5.6 pC/N, along (x, y, z) = (−0.47, −0.66, 0.58). The largest voltage coefficient g of a plate with electrodes on its faces, which is d over the free crystal's permittivity, both along its normal, is 67.8 mV m/N, along (x, y, z) = (−0.48, −0.66, 0.57). The largest shear coefficient of any cut is 10.4 pC/N in size, with the field along (x, y, z) = (0.02, 0.00, 1.00), and the shear in the plane normal to the field. The hydrostatic coefficient, which is the polarisation that an equal pressure on all sides gives, is 0.2 pC/N in size."]}, "run_times": {"this_property": ["r²SCAN+rVV10 finite-difference Γ-point phonons with their ground state (7 atoms, 100 k-points): 89 s on 16 vCPUs (AMD EPYC).", "r²SCAN DFPT permittivity and Born charges with their ground state (7 atoms, 100 k-points, 294-point k-mesh for the density and further k-points of its own for the field's response): 67 s on 16 vCPUs (AMD EPYC).", "r²SCAN+rVV10 single point with Berry-phase polarisation, 10 runs (7 atoms, 180 k-points): 9 to 11 s each on 16 vCPUs (AMD EPYC), summing to 1.7 min.", "r²SCAN+rVV10 single point with Berry-phase polarisation, 3 runs (7 atoms, 180 k-points): 31 to 34 s each on 4 vCPUs (AMD EPYC), summing to 97 s.", "Together these used 75 vCPU-minutes."]}}